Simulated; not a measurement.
{"formula": "C13H19ClO3", "space_group": "P-1", "property": "band gap", "method": {"name": "HSE06, without phonons or spin–orbit coupling, but for the values that name the coupling", "program": "dft", "known_error": "In our tests on crystals of molecules or rare-gas atoms, HSE06's gap was 2 to 4.6 eV narrower than our G₀W₀'s and 3.8 narrower than one measured band gap, though 0.3 above one edge of absorption."}, "notes": ["Coordinates of k are in the reciprocal axes of the conventional cell."], "values": {"band_gap_eV": 5.34, "gap_type": "direct", "valence_top_at": "zone-boundary point k = (0.5, −0.5, 0)", "conduction_bottom_at": "zone-boundary point k = (0.5, −0.5, 0)", "least_direct_gap_eV": 5.34, "band_gap_with_spin_orbit_eV": 5.34}, "structure": {"cell": {"a": 8.009, "b": 8.152, "c": 10.759, "alpha": 103.38, "beta": 95.3, "gamma": 118.31}, "sites": [["C", "2i", 0.019, 0.3046, 0.2777], ["C", "2i", 0.0658, 0.7248, 0.1752], ["C", "2i", 0.0796, 0.4472, 0.661], ["C", "2i", 0.1045, 0.7092, 0.3127], ["C", "2i", 0.1476, 0.6579, 0.7397], ["C", "2i", 0.1633, 0.908, 0.4128], ["C", "2i", 0.1945, 0.4483, 0.2381], ["C", "2i", 0.2407, 0.8628, 0.135], ["C", "2i", 0.2725, 0.6631, 0.3273], ["C", "2i", 0.3539, 0.3976, 0.2492], ["C", "2i", 0.4024, 0.8134, 0.149], ["C", "2i", 0.4267, 0.3597, 0.1293], ["C", "2i", 0.4508, 0.8075, 0.2878], ["H", "2i", 0.0502, 0.4322, 0.5569], ["H", "2i", 0.0484, 0.9419, 0.3951], ["H", "2i", 0.0626, 0.3076, 0.3775], ["H", "2i", 0.1485, 0.4363, 0.1357], ["H", "2i", 0.1975, 0.4176, 0.6796], ["H", "2i", 0.1786, 0.8962, 0.5116], ["H", "2i", 0.1947, 0.8603, 0.0357], ["H", "2i", 0.1981, 0.6841, 0.8441], ["H", "2i", 0.2687, 0.7581, 0.7056], ["H", "2i", 0.3, 0.0302, 0.4089], ["H", "2i", 0.2955, 1.0109, 0.2012], ["H", "2i", 0.3059, 0.273, 0.0422], ["H", "2i", 0.3557, 0.6732, 0.0753], ["H", "2i", 0.3913, 0.6117, 0.4712], ["H", "2i", 0.4349, 0.2295, 0.7012], ["H", "2i", 0.4675, 0.0764, 0.8719], ["H", "2i", 0.5114, 0.2899, 0.1407], ["H", "2i", 0.5226, 0.5008, 0.1149], ["H", "2i", 0.51, 0.9529, 0.3589], ["O", "2i", 0.0977, 0.3672, 0.8965], ["O", "2i", 0.3221, 0.6808, 0.4619], ["O", "2i", 0.4192, 0.3917, 0.3543], ["Cl", "2i", 0.0609, 0.9453, 0.8222]], "relaxed_in": "r²SCAN+rVV10", "starting_structure": "a measured one from the Crystallography Open Database"}, "ground_state": {"method": "r²SCAN+rVV10", "program": "dft", "energy_above_hull_meV_per_atom": 137, "band_gap_eV": 3.99, "magnetic_order": "none"}, "notes_on_the_results": {"notes": ["The conduction bands are as low at a point near k = (0.27, −0.27, 0.08), to within 0.01 eV.", "Spin–orbit coupling doesn't change the gap in r²SCAN on this structure, and so is taken not to change HSE06's.", "The remaining notes are on the crystal's structure and ground state.", "Its volume ends 6% smaller than in the measured structure from which it began. The calculation leaves out thermal and zero-point expansion."]}, "run_times": {"this_property": ["HSE06 single point with band energies (72 atoms, 12 k-points, bands at 7 k-points): 27 s on 16 vCPUs (AMD EPYC).", "r²SCAN single point, 2 runs (72 atoms): 8 s (18 k-points) and 33 s (80 k-points) on 16 vCPUs (Intel Xeon).", "r²SCAN single point with band energies, 2 runs (72 atoms, 18 k-points): 20 s (bands at 98 k-points) and 23 s (bands at 52 k-points) on 16 vCPUs.", "r²SCAN+SOC single point with band energies (72 atoms, 18 k-points, with a search for the band edges over many further k-points): 27 s on 16 vCPUs (Intel Xeon).", "Together these used 37 vCPU-minutes.", "Of these, the runs added for a study of the band edges with spin–orbit coupling (methods run: r²SCAN, r²SCAN+SOC) used 30 vCPU-minutes.", "A calculation may also rest on runs that weren't added for it."]}}